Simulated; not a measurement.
{"formula": "CaNbSi2O7", "space_group": "C2", "property": "dielectric response", "method": {"name": "r²SCAN finite displacements for the vibrations and the Born charges, by forces and Berry phases, and HSE06 perturbation theory for the electronic permittivity, at 0 K, in its magnetic order", "program": "dft", "known_error": "In our tests of this method on magnetic insulators in which HSE06 gave a value, most of them with a U, the electronic permittivity was typically 5% from the measured one (12 crystals, whose mean errors reached 10%), and the static one typically 7% (15, many measured at room temperature, whose mean errors reached 21%), but no tested crystal had a moment on a 4d or 5d metal."}, "notes": ["Perturbation theory here doesn't take r²SCAN with spin, so the electronic permittivity is HSE06's, on the same structure.", "The indices and the reflectance, at normal incidence, hold well below the gap and above the vibrations, and the polarisability is by Clausius and Mossotti's relation. A single permittivity is a mean over directions, and the single index and the reflectance follow from the mean electronic permittivity. The principal indices are listed lowest first, and the birefringence is their spread.", "Tensors have x along a and y in the plane of a and b, and a Born tensor is that of the atom at its site's listed position, with a row for each direction of the field. An element's sites are numbered in the structure's order.", "The listed frequencies are harmonic, at Γ and transverse, with each degenerate set given once. Stability away from Γ wasn't calculated.", "The static permittivity is for a cell that keeps its shape, so it leaves out any part from a piezoelectric strain.", "The remaining notes are on the crystal's structure and ground state.", "r²SCAN can choose the wrong magnetic order, or give one to a crystal that really has none."], "caution": "Some of these results are doubtful; see the notes after them.", "values": {"static_permittivity": 10.7, "electronic_permittivity": 3.26, "ionic_permittivity": 7.41, "refractive_index": 1.81, "principal_refractive_indices": [1.787, 1.81, 1.819], "birefringence": 0.031, "reflectance_below_the_gap": 0.082, "electronic_polarisability_Å3_per_formula_unit": 13.7, "static_permittivity_tensor": [[12.4, 0, -2.6], [0, 8.61, 0], [-2.6, 0, 11.0]], "electronic_permittivity_tensor": [[3.31, 0, 0], [0, 3.28, 0], [0, 0, 3.19]], "born_charges_e": [{"site": "Ca", "mean": 2.48, "tensor": [[2.72, 0, 0.22], [0, 2.67, 0], [0.12, 0, 2.06]]}, {"site": "Nb", "mean": 4.98, "tensor": [[5.44, 0, -0.25], [0, 4.73, 0], [-0.2, 0, 4.75]]}, {"site": "Si", "mean": 3.7, "tensor": [[3.71, -0.68, -0.1], [-0.4, 3.5, -0.48], [-0.16, -0.08, 3.9]]}, {"site": "O1", "mean": -2.01, "tensor": [[-3.1, 0, 0.47], [0, -1.4, 0], [0.53, 0, -1.53]]}, {"site": "O2", "mean": -2.07, "tensor": [[-1.65, -0.33, -0.63], [-0.35, -2.01, -0.49], [-0.69, -0.41, -2.56]]}, {"site": "O3", "mean": -2.14, "tensor": [[-1.75, 0.76, -0.28], [0.65, -2.72, 1.12], [-0.33, 1.07, -1.95]]}, {"site": "O4", "mean": -2.21, "tensor": [[-2.84, -0.47, 0.79], [-0.39, -1.77, 0.47], [0.95, 0.59, -2.03]]}], "infrared_active_frequencies_cm-1": [100, 156, 160, 178, 203, 216, 238, 266, 277, 289, 330, 370, 371, 376, 411, 435, 437, 475, 498, 530, 558, 594, 671, 832, 864, 914, 938, 951, 979, 1023], "permittivity_that_each_adds": [1.2, 0.0, 0.04, 0.27, 0.2, 0.47, 0.11, 0.78, 1.28, 0.02, 0.63, 0.16, 0.17, 0.04, 0.08, 0.49, 0.0, 0.02, 0.01, 0.15, 0.0, 0.22, 0.02, 0.3, 0.27, 0.0, 0.33, 0.07, 0.01, 0.06], "other_optical_frequencies_cm-1": [], "highest_polar_longitudinal_frequency_cm-1": 1101}, "structure": {"cell": {"a": 6.786, "b": 8.62, "c": 4.635, "beta": 100.37}, "sites": [["Ca", "2a", 0, 0, 0], ["Nb", "2a", 0, 0.6116, 0], ["Si", "4c", 0.2139, 0.2865, 0.4191], ["O", "2b", 0, 0.2257, 0.5], ["O", "4c", 0.126, 0.7954, 0.2796], ["O", "4c", 0.189, 0.4469, 0.2357], ["O", "4c", 0.2271, 0.6457, 0.7896]], "relaxed_in": "r²SCAN", "starting_structure": "a calculated one from the Open Quantum Materials Database"}, "ground_state": {"method": "r²SCAN", "program": "dft", "energy_above_hull_meV_per_atom": 44, "magnetic_order": "ferromagnetic", "kind_of_order_is_decided_in_this_method": false}, "notes_on_the_results": {"notes": ["Of the 7.41 that the ions add to the mean permittivity, 1.28 comes from the vibration at 277 cm⁻¹ (kinetic energy 53% O and 31% Nb), 1.20 from that at 100 cm⁻¹ (79% Ca and 10% Nb) and 0.78 from that at 266 cm⁻¹ (45% O and 41% Nb). The polar vibrations' mean frequency, weighted by what each adds and taken over inverse squares, is 198 cm⁻¹.", "The lowest optical vibration's kinetic energy is 79% Ca and 10% Nb, and the highest one's 87% O and 13% Si.", "Where the gap without exact exchange is narrow or closed, as it is here, HSE06's electronic permittivity can be far off.", "For comparison, the crystal was relaxed again and calculated wholly in PBEsol, with a U of 3.5 eV on Nb. Its volume there is the same. Its gap on the k-mesh is then 2.05 eV. That gives a mean electronic permittivity of 3.57 and a static one of 10.9, with the lowest vibration at 102 cm⁻¹. That relaxation, and any run in PBEsol with phonons or Berry phases, count in this record's times, but not in its values.", "The remaining notes are on the crystal's structure and ground state.", "The magnetic order is undecided, since the lowest states are too close to rank with confidence.", "The gap depends on the order: in r²SCAN and on the same k-points, another state, with opposed spins and no net moment, has a gap that is 0.15 eV wider.", "Without a U, the gap in r²SCAN of a compound with moments on an open d shell can be several times too narrow."]}, "run_times": {"this_property": ["r²SCAN finite-difference Γ-point phonons with their ground state (11 atoms, 200 k-points, spin-polarised): 6.5 min on 16 vCPUs (Intel Xeon).", "r²SCAN single point with Berry-phase polarisation, 34 runs (11 atoms, 392 k-points, spin-polarised): 16 to 63 s each on 16 vCPUs (Intel Xeon), summing to 20 min.", "HSE06 single point (11 atoms, 75 k-points, spin-polarised): 41 s on 16 vCPUs (Intel Xeon).", "HSE06 DFPT permittivity and Born charges with their ground state (11 atoms, 75 k-points, further k-points of its own for the field's response, spin-polarised): 2.7 min on 32 vCPUs (Intel Xeon).", "PBEsol+U single point, 5 runs (11 atoms, spin-polarised): from 9 s (48 k-points, light settings) to 49 s (324 k-points) on 4 vCPUs (Intel Xeon), summing to 97 s.", "PBEsol+U search for the lowest filling of the orbitals, 2 runs (11 atoms, 24 k-points, spin-polarised, light settings): 11 to 44 s each on 4 vCPUs (Intel Xeon).", "PBEsol+U relaxation (11 atoms, 75 k-points, spin-polarised, 6 steps): 30 s on 4 vCPUs (Intel Xeon).", "PBEsol+U single point with band energies, 3 runs (11 atoms, 324 k-points, spin-polarised): from 10 s (bands at 115 k-points) to 18 s (bands at 32 k-points) on 16 vCPUs, summing to 42 s.", "PBEsol+U DFPT Γ-point phonons, permittivity and Born charges with their ground state (11 atoms, 120 k-points, further k-points of its own for the field's response, spin-polarised): 85 s on 16 vCPUs (Intel Xeon).", "Together these used 9.5 vCPU-hours."]}}